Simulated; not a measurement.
{"formula": "TiMnRhGa", "space_group": "I-4m2", "property": "Bader charges", "method": {"name": "r²SCAN, with Bader's analysis of the density", "program": "our DFT code", "known_error": "In our tests on over 100 crystals, our DFT code's and VASP's mean charges of an element differed by 0.01 e in the median, and by about 0.3 e at most, in perchlorates, where our DFT code's match a calculation with all the electrons."}, "notes": ["A Bader charge is not an oxidation state: in a salt it's usually smaller, and in an alloy it also counts how the atoms share the space.", "Our own script averages the atoms' charges, and gives any maximum of the density on a bond between two like atoms of a non-metal or metalloid to those atoms.", "The remaining notes are on the crystal's structure and ground state.", "r²SCAN can choose the wrong magnetic order, or give one to a crystal that really has none."], "caution": "The crystal's structure or ground state is in some doubt; see the notes after the results.", "structure": {"cell": {"a": 4.423, "c": 5.845}, "sites": [["Ti", "2a", 0, 0, 0], ["Mn", "2c", 0, 0.5, 0.25], ["Rh", "2d", 0, 0.5, 0.75], ["Ga", "2b", 0, 0, 0.5]], "relaxed_in": "r²SCAN", "starting_structure": "a calculated one from the Open Quantum Materials Database"}, "values": {"mean_charges_e": {"Ti": 1.32, "Mn": 0.25, "Rh": -1.41, "Ga": -0.16}, "mean_basin_volumes_Å3": {"Ti": 10.0, "Mn": 12.8, "Rh": 19.9, "Ga": 14.4}}, "ground_state": {"method": "r²SCAN", "program": "our DFT code", "energy_above_hull_meV_per_atom": 28, "magnetic_order": "antiferromagnetic"}, "notes_on_the_results": {"notes": ["The remaining notes are on the crystal's structure and ground state.", "The crystal's relaxation began in space group F-43m with 4 atoms in the primitive cell, and didn't keep that symmetry.", "Calculated moments can open a gap as narrow as this crystal's in one that is really a metal, as r²SCAN's do in TaSe₂, though a real gap may also be wider."]}, "run_times": {"this_property": ["Our DFT code, r²SCAN single point with Bader charges (16 atoms, 1,024 k-points, spin-polarised): 78 s on 16 vCPUs (AMD EPYC)."]}}